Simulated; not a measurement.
{"formula": "KSnAsS5", "space_group": "Pbam", "property": "orbital make-up of the electronic states", "method": {"name": "r²SCAN+rVV10, with Löwdin's projections of the states", "program": "our DFT code", "known_error": "In our tests on 61 crystals, our DFT code and VASP agreed within 0.05 eV on a centre and 1 point on a share nine times in ten, but another choice of orbitals often changes a share by 10 to 60% of itself, and typically moves a centre by 0.1 eV, or by 0.3 for an early metal's d and 0.7 for a metal's p."}, "notes": ["Our DFT code projects the states on free atoms' orbitals, made orthogonal by Löwdin's method, and our own script averages over energy, so counts and shares are approximate.", "A shell's centre is the mean energy of the middle 80% of its filled states, over all its element's atoms, and its marks are the means around their 10% and 90% points. Its count includes its share of the bonds, so a formally empty shell has one too.", "Energies are from the valence-band top, and states are counted down to −17 eV. A shell may have gaps between its marks, so its centre is a mean and needn't be a level. Weight in a distant band can pull a mark far out, and the centre too.", "The shares of the highest filled and the lowest empty state are means over any states that are degenerate with them. Those within 0.3 eV can differ, since a flatter band nearby can outweigh that state.", "The rest of the states lies in shells that aren't named, such as most elements' outer s, or in no orbital, as between the atoms. Most metals' empty p shells aren't projected on, so their neighbours' counts and shares take in part of that weight.", "These states are calculated without spin–orbit coupling, which would split Sn 5p.", "The remaining notes are on the crystal's structure and ground state.", "The gap in r²SCAN+rVV10 is typically 20 to 30% too narrow, by our tests."], "values": {"filled_shells": {"K 3p": {"electrons_per_atom": 6.0, "centre_eV": -12.76, "lower_mark_eV": -12.9, "upper_mark_eV": -12.5}, "Sn 5s": {"electrons_per_atom": 1.2, "centre_eV": -7.53, "lower_mark_eV": -12.9, "upper_mark_eV": -3.2}, "Sn 5p": {"electrons_per_atom": 2.0, "centre_eV": null, "lower_mark_eV": null, "upper_mark_eV": -1.6}, "As 4s": {"electrons_per_atom": 1.7, "centre_eV": -9.96, "lower_mark_eV": -14.5, "upper_mark_eV": -2.0}, "As 4p": {"electrons_per_atom": 2.8, "centre_eV": null, "lower_mark_eV": null, "upper_mark_eV": -0.8}, "S 3p": {"electrons_per_atom": 4.5, "centre_eV": -2.29, "lower_mark_eV": -6.2, "upper_mark_eV": -0.4}}, "shares_within_0.3_eV_of_the_valence_band_top_percent": {"S 3p": 89, "As 4p": 5, "As 4s": 2, "Sn 5p": 1, "the rest": 2}, "shares_within_0.3_eV_of_the_conduction_band_bottom_percent": {"S 3p": 54, "Sn 5s": 30, "As 4p": 4, "Sn 5p": 1, "the rest": 10}, "shares_of_the_highest_filled_state_percent": {"S 3p": 97, "the rest": 2}, "shares_of_the_lowest_empty_state_percent": {"S 3p": 56, "Sn 5s": 31, "As 4p": 3, "Sn 5p": 1, "the rest": 9}}, "structure": {"cell": {"a": 8.121, "b": 13.799, "c": 7.44}, "sites": [["K", "4g", 0.1079, 0.339, 0], ["Sn", "4e", 0, 0, 0.233], ["As", "4h", 0.2006, 0.7744, 0.5], ["S", "4g", 0.212, 0.0397, 0], ["S", "4h", 0.1288, 0.4083, 0.5], ["S", "4h", 0.2164, 0.0238, 0.5], ["S", "8i", 0.049, 0.816, 0.263]], "relaxed_in": "r²SCAN+rVV10", "starting_structure": "a measured one from the Crystallography Open Database"}, "ground_state": {"method": "r²SCAN+rVV10", "program": "our DFT code", "energy_above_hull_meV_per_atom": 1, "magnetic_order": "none"}, "notes_on_the_results": {"notes": ["Part of Sn 5p lies far down, among the s bands, which pull its lower mark down to −12.9 eV, and can pull its centre too, which comes out at −5.55 eV, so neither is given as a value.", "Part of As 4p lies far down, among the s bands, which pull its lower mark down to −11.9 eV, and can pull its centre too, which comes out at −4.11 eV, so neither is given as a value.", "The highest energy at which K 3p holds most of the states is −12.50 eV, with no empty range between that and the next filled states."]}, "run_times": {"this_property": ["Our DFT code, r²SCAN+rVV10 single point with density of states (32 atoms, 36 k-points, 224-point k-mesh for the density of states): 1.9 min on 16 vCPUs (AMD EPYC)."]}}